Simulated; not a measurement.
{"formula": "CoNi", "space_group": "R-3m", "property": "Bader charges", "method": {"name": "r²SCAN, with Bader's analysis of the density", "program": "our DFT code", "known_error": "In our tests on over 100 crystals, our DFT code's and VASP's mean charges of an element differed by 0.01 e in the median, and by about 0.3 e at most, in perchlorates, where our DFT code's match a calculation with all the electrons."}, "notes": ["A Bader charge is not an oxidation state: in a salt it's usually smaller, and in an alloy it also counts how the atoms share the space.", "Our own script averages the atoms' charges, and gives any maximum of the density on a bond between two like atoms of a non-metal or metalloid to those atoms.", "Electrons between the atoms, as in an electride, count as an atom's unless the density has a maximum there.", "The remaining notes are on the crystal's structure and ground state.", "r²SCAN puts the magnetic metals Cr, Fe and Co too low in energy beside many of their compounds, so one that has been made can seem unstable, most of all where that element is among its competing phases.", "r²SCAN can give a metal moments that are too large, or that the real one lacks, and can choose the wrong order."], "structure": {"cell": {"a": 2.452, "c": 12.21}, "sites": [["Co", "3a", 0, 0, 0], ["Ni", "3b", 0, 0, 0.5]], "relaxed_in": "r²SCAN", "starting_structure": "a calculated one from the Materials Project"}, "values": {"mean_charges_e": {"Co": 0.1, "Ni": -0.1}, "mean_basin_volumes_Å3": {"Co": 10.5, "Ni": 10.7}}, "ground_state": {"method": "r²SCAN", "program": "our DFT code", "energy_above_hull_meV_per_atom": 40, "magnetic_order": "ferromagnetic"}, "notes_on_the_results": {"notes": ["The remaining notes are on the crystal's structure and ground state.", "The crystal lies 40 meV per atom above another structure of this formula, one from our own calculations in space group Pmma."]}, "run_times": {"this_property": ["Our DFT code, r²SCAN single point with Bader charges (2 atoms, 10,976 k-points, spin-polarised): 33 s on 4 vCPUs (Intel Xeon)."]}}